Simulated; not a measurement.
{"formula": "Nb2O5", "space_group": "I4/mmm", "property": "core-level shift in X-ray photoemission", "of": {"line": "O 1s", "reference": "IrO₂, in space group 136"}, "method": {"name": "r²SCAN without spin–orbit coupling, with a core electron taken out of one atom in a supercell of 168 atoms, and the valence electrons relaxed (ΔSCF). Our own script subtracts the reference crystal's result", "program": "VASP 6.6.1, with our DFT code and pydefect 0.10.1 for a charged supercell's images", "known_error": "In our tests on 16 lines of oxides with a gap, 11 shifts were 0.4 to 1.5 eV above the measured ones, by 1.1 on average, and the others, which were Ti's and those of the narrow-gap Bi₂O₂Se, were up to 0.8 below them."}, "notes": ["The hole leaves the supercell charged. The screening part includes a correction of +0.31 eV for its periodic images, with the electrons' permittivity of 4.6 to 5.2 that our DFT code gives in r²SCAN.", "Counted from the valence band's top, as the known error's measurements of such crystals are too, a shift tells as much of that top as of the atom's charge. Counted from the Fermi level, as most spectra are, the line would lie higher by up to that top's real distance from the conduction band. The top is r²SCAN's, whose error differs between kinds of state, so a small shift between two crystals with unlike tops may be the functional's.", "The sites of O are numbered as the structure lists them, and a value without a site is the mean over its atoms.", "A positive shift is a higher binding energy than the reference's. The initial-state part is from the level's depth in the ground state, and the screening part is positive where the hole is screened less well than in the reference. Satellites, vibrations and surfaces are left out.", "The level's depth is from the crystal's own cell, and the screening part from two runs of the supercell with the same settings, with the hole and without. There the hole's atom is a species of its own, and the others may have softer PAW files.", "The reference was calculated at its measured structure.", "The remaining notes are on the crystal's structure and ground state.", "A real form can lie above another if it is made at high pressure or temperature. DFT can also misrank two forms, as r²SCAN puts rutile above anatase, and hcp Co above bcc.", "The gap in r²SCAN is typically 20 to 30% too narrow, by our tests."], "caution": "The crystal's structure or ground state is in some doubt; see the notes after the results.", "values": {"binding_energy_from_the_valence_band_top_eV": 528.3, "binding_energy_shift_eV": -1.7, "initial_state_part_eV": -2.94, "screening_part_eV": 1.23, "binding_energy_from_the_valence_band_top_by_site_eV": {"O1": 527.85, "O2": 528.17, "O3": 529.49, "O4": 527.24, "O5": 528.1, "O6": 528.75, "O7": 528.26}, "binding_energy_shift_by_site_eV": {"O1": -2.15, "O2": -1.83, "O3": -0.51, "O4": -2.76, "O5": -1.9, "O6": -1.25, "O7": -1.74}, "initial_state_part_by_site_eV": {"O1": -3.3, "O2": -3.05, "O3": -1.92, "O4": -3.82, "O5": -3.09, "O6": -2.54, "O7": -3.01}, "screening_part_by_site_eV": {"O1": 1.15, "O2": 1.22, "O3": 1.41, "O4": 1.06, "O5": 1.19, "O6": 1.29, "O7": 1.27}, "counted_from": "the valence band's top", "reference_counted_from": "the Fermi level"}, "structure": {"cell": {"a": 20.457, "c": 3.802}, "sites": [["Nb", "8i", 0.1313, 0, 0], ["Nb", "8i", 0.4003, 0, 0], ["Nb", "16l", 0.1351, 0.2662, 0], ["O", "8h", 0.0698, 0.0698, 0], ["O", "8h", 0.2061, 0.2061, 0], ["O", "8j", 0.0665, 0.5, 0], ["O", "8j", 0.3554, 0.5, 0], ["O", "16l", 0.0693, 0.2099, 0], ["O", "16l", 0.0687, 0.3475, 0], ["O", "16l", 0.2104, 0.3513, 0]], "relaxed_in": "r²SCAN", "starting_structure": "a calculated one from the Materials Project"}, "ground_state": {"method": "r²SCAN", "program": "our DFT code", "energy_above_hull_meV_per_atom": 16, "magnetic_order": "none"}, "notes_on_the_results": {"notes": ["The remaining notes are on the crystal's structure and ground state.", "The crystal lies 16 meV per atom above another structure of this formula, a measured one (COD 1528678) in space group C2/c."]}, "run_times": {"this_property": ["Our DFT code, r²SCAN DFPT permittivity and Born charges with their ground state (56 atoms, 40 k-points, further k-points of its own for the field's response): 91 s on 16 vCPUs (AMD EPYC).", "pydefect, image-charge correction: 1 s on 4 vCPUs (AMD EPYC).", "Its runs, timed or not, include those on its reference."]}}